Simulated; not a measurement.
{"formula": "Th4Si2AsSe", "space_group": "I4/mmm", "property": "orbital make-up of the electronic states", "method": {"name": "r²SCAN+rVV10, with Löwdin's projections of the states", "program": "our DFT code", "known_error": "In our tests on 61 crystals, our DFT code and VASP agreed within 0.05 eV on a centre and 1 point on a share nine times in ten, but another choice of orbitals often changes a share by 10 to 60% of itself, and typically moves a centre by 0.1 eV, or by 0.3 for an early metal's d and 0.7 for a metal's p."}, "notes": ["Our DFT code projects the states on free atoms' orbitals, made orthogonal by Löwdin's method, and our own script averages over energy, so counts and shares are approximate.", "A shell's centre is the mean energy of the middle 80% of its filled states, over all its element's atoms, and its marks are the means around their 10% and 90% points. Its count includes its share of the bonds, so a formally empty shell has one too.", "Energies are from the Fermi level, and states are counted down to −12 eV, or −17 for Th 6d, Si 3p, As 4s, As 4p and Se 4p. A shell may have gaps between its marks, so its centre is a mean and needn't be a level. Weight in a distant band can pull a mark far out, and the centre too.", "Densities of states are of both spins, and are converged to about 5%, except beside narrow peaks and in dips. Those at the Fermi level are averaged over about 0.1 eV, so beside a steep edge they take in its tail.", "The rest of the states lies in shells that aren't named, such as most elements' outer s, or in no orbital, as between the atoms. Most metals' empty p shells aren't projected on, so their neighbours' counts and shares take in part of that weight.", "The d shell of Th is wide enough to take in part of the neighbours' states, so its weight in the filled states and at the Fermi level can be too high.", "The f shell of Th is empty in the free atom, so its count is mixed in from other states, and its weight in the filled states and at the Fermi level depends much on the projection.", "These states are calculated without spin–orbit coupling, which would split Se 4p, Th 5f and Th 6d."], "values": {"filled_shells": {"Th 6d": {"electrons_per_atom": 2.7, "centre_eV": -2.81, "lower_mark_eV": null, "upper_mark_eV": -0.7}, "Th 5f": {"electrons_per_atom": 0.5, "centre_eV": -1.71, "lower_mark_eV": -5.0, "upper_mark_eV": -0.2}, "Si 3p": {"electrons_per_atom": 2.9, "centre_eV": -1.97, "lower_mark_eV": -3.2, "upper_mark_eV": -0.9}, "As 4s": {"electrons_per_atom": 1.4, "centre_eV": -10.98, "lower_mark_eV": -11.4, "upper_mark_eV": -10.2}, "As 4p": {"electrons_per_atom": 3.6, "centre_eV": -3.14, "lower_mark_eV": -4.2, "upper_mark_eV": -2.2}, "Se 4p": {"electrons_per_atom": 4.3, "centre_eV": -4.85, "lower_mark_eV": -5.6, "upper_mark_eV": -3.7}}, "states_at_the_fermi_level_per_eV_per_atom": 0.57, "mean_states_per_eV_per_atom_in_ranges_from_the_fermi_level": {"−1.5 to 0 eV": 0.42, "−0.3 to 0 eV": 0.46, "0 to 0.3 eV": 0.63, "0 to 1.5 eV": 0.94}, "shares_at_the_fermi_level_percent": {"Th 6d": 50, "Th 5f": 31, "Si 3p": 11, "As 4p": 2, "Se 4p": 1, "the rest": 5}, "states_at_the_fermi_level_per_eV_per_atom_of_its_element": {"Th 6d": 0.57, "Th 5f": 0.35, "Si 3p": 0.25, "As 4s": 0.003, "As 4p": 0.09, "Se 4p": 0.043}}, "structure": {"cell": {"a": 6.002, "c": 11.989}, "sites": [["Th", "4c", 0, 0.5, 0], ["Th", "4e", 0, 0, 0.2468], ["Si", "4d", 0, 0.5, 0.25], ["As", "2a", 0, 0, 0], ["Se", "2b", 0, 0, 0.5]], "relaxed_in": "r²SCAN+rVV10", "starting_structure": "a calculated one from the Alexandria database"}, "ground_state": {"method": "r²SCAN+rVV10", "program": "our DFT code", "energy_above_hull_meV_per_atom": 7, "magnetic_order": "none"}, "notes_on_the_results": {"notes": ["Part of Th 6d lies far down, among the s bands, which pull its lower mark down to −7.4 eV, so that isn't given as a value.", "Within 1.5 eV of the Fermi level the density of states, per eV and atom and averaged over about 0.1 eV, is highest (2.29) at the upper end of that range. Within 1.5 eV of the Fermi level it is lowest (0.22) at −1.05 eV."]}, "run_times": {"this_property": ["Our DFT code, r²SCAN+rVV10 single point with density of states (8 atoms, 7×7×7 k-mesh, 12×12×12 k-mesh for the density of states): 19 s on 16 vCPUs (Intel Xeon)."]}}